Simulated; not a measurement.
{"material": "amorphous SiO₂/largely crystalline HfO₂ with an oxide layer of 75% Pb and 25% Sr", "family": "dipole layers between amorphous silica and largely crystalline hafnia", "design": {"dopant": "Pb", "codopant": "Sr", "share": 25}, "added_cations_1e14_per_cm2": {"Pb": 5.44, "Sr": 1.81}, "method": "Learned potentials made this structure. NEP89 quenched the two films, and PET-MAD relaxed them, and then, with every mass set to 25 u, melted the middle of the stack at 5000 K, held it at 3200 K for 4.5 ps, cooled it to 1400 K in 9 ps and then to 100 K, and relaxed it. r²SCAN at 500 eV (PAW, Γ point, dipole correction) then relaxed it for up to 12 steps, towards 0.12 eV/Å. Atoms tagged 0 stayed where the potentials put them, and those tagged 2 moved as one body. The undoped stacks' and crystalline oxides' values were calculated beforehand in the DFT code, with the same PAW files. A threshold shift is the vacuum step of a blank, which is the same stack with a layer of HfO₂, less this stack's.", "check_against_measurements": "This method missed its check: for six elements, differences between mean shifts were 0.32 V off, where 0.25 was allowed and predicting no change gives 0.44. That supports a large change's direction, and not its size. The other quantities are unchecked. No measured shift was compared for Pb. Measured with Sr alone, in other stacks: the most negative of five caps of unknown dose (Kirsch et al., Applied Physics Letters, 2008), whose shifts were 0.25 to 0.6 V in size (Sivasubramani et al., VLSI Symposium 2007).", "limits": "There is no silicon channel, gate metal or fixed charge, and the layer was put at the interface by hand. The potentials have no explicit long-range electrostatics. PET-MAD's energies favour large dipoles more than r²SCAN's do, so it probably exaggerates differences between layers. The slab's free faces can set its gap. The melt's height is fixed by an assumed volume for each oxide, which the added thickness mostly repeats.", "note": "This is one small glass. Its step scatters from glass to glass by 0.6 to 1.2 V, depending on the layer, so only the mean of many is a prediction. A state's shares are as the DFT code divides it among the atoms, and another division would give other shares.", "zero_of_the_shifts": "The blank only adds HfO₂ to HfO₂, which should shift nothing, yet its vacuum step lies 0.26 ± 0.05 V from that of the stack with no layer, for an unknown cause. So the zero of these shifts is unsure by about that much, and those from the blank were mostly more negative than the measured ones.", "threshold_shift_of_all_cells_V": {"mean": -1.01, "standard_error": 0.082, "cells": 128, "mean_from_the_stack_with_no_layer": -0.745}, "r2SCAN": {"vacuum_step_hafnia_less_silica_eV": 0.231, "slab_gap_eV": 2.231, "highest_filled_state_shares": {"O": 0.94, "Si": 0.0, "Hf": 0.06, "Pb": 0.0, "Sr": 0.0}, "lowest_empty_state_shares": {"O": 0.36, "Si": 0.03, "Hf": 0.0, "Pb": 0.6, "Sr": 0.01}, "threshold_shift_V": -2.072, "largest_force_left_eV_per_angstrom": 0.476, "dopants": {"Pb": {"effective_coordination_number": 3.1, "oxygen_bond_angstrom": 2.329, "share_of_its_oxygens_on_Si": 0.71, "share_of_its_oxygens_on_Hf": 0.41}, "Sr": {"effective_coordination_number": 4.73, "oxygen_bond_angstrom": 2.449, "share_of_its_oxygens_on_Si": 0.56, "share_of_its_oxygens_on_Hf": 0.56}}, "Si_O_Si_bridges": 40, "oxygens_on_one_Si": 16, "O_O_bonds": 0}, "structure_from_the_learned_potentials": {"cell_angstrom": [10.5, 10.5, 30.0], "elements": "O Si O Si O O Si Si O Si O Si O O O O Si O O O O Si Si O O O Si O O O O O Si O O O O Si O O O O Si O O Si Si Si O O O Si O O Si O O O O O O Si Si O O O O O Si Si Si Si O Hf O O Hf O O O Hf Hf O O O Hf O Hf O Hf O O Hf O O O O Hf O O O O O Hf Hf O O Hf Hf O O Hf Hf O Hf O O Hf O O O O O O O O Hf O Hf O Hf O O O O O O Hf O O O Hf Hf Hf Pb O O O Pb Sr Pb O Pb Sr Pb O O Pb O O", "tags": "0011100001111100010101111001100101010111011010111111001101100000000000111122222221121211112122221211111121212222222221211112222111221212111121111111111111111111", "positions_angstrom": [[10.264, 2.8, 5.634], [2.263, 7.018, 7.178], [5.018, 5.544, 13.179], [5.59, 9.985, 17.172], [3.485, 6.85, 11.338], [3.798, 2.827, 8.423], [10.419, 5.594, 7.674], [8.931, 3.667, 6.142], [3.517, 6.931, 6.175], [3.567, 6.197, 12.849], [5.522, 1.928, 10.051], [3.894, 2.318, 9.953], [8.535, 4.236, 12.261], [3.017, 9.454, 12.302], [2.628, 7.058, 8.759], [5.298, 7.05, 7.999], [6.586, 6.3, 8.591], [7.691, 0.417, 10.416], [7.691, 7.498, 8.656], [8.134, 2.791, 17.511], [1.378, 5.684, 6.995], [8.865, 0.246, 11.591], [4.009, 0.065, 11.842], [9.144, 2.634, 10.163], [10.464, 0.103, 11.133], [4.754, 1.205, 6.482], [3.985, 2.627, 6.819], [5.355, 9.996, 11.07], [10.472, 2.041, 18.509], [5.816, 10.239, 8.452], [1.142, 0.468, 6.264], [4.574, 0.889, 13.178], [9.658, 3.0, 8.704], [3.268, 1.002, 10.682], [2.437, 2.69, 6.27], [2.464, 4.896, 12.86], [10.167, 6.987, 8.45], [9.173, 1.573, 17.625], [3.191, 3.523, 10.799], [2.955, 7.142, 13.988], [7.506, 3.908, 5.356], [1.226, 8.222, 10.663], [6.15, 0.377, 9.934], [3.308, 9.922, 7.574], [3.849, 2.459, 15.237], [5.055, 7.336, 6.412], [0.382, 9.475, 10.038], [9.051, 7.506, 9.492], [6.361, 5.82, 10.118], [8.995, 1.65, 12.465], [9.379, 9.064, 9.629], [1.883, 4.272, 11.46], [1.452, 8.335, 6.67], [1.031, 9.946, 8.67], [2.214, 6.965, 10.312], [0.589, 3.359, 11.821], [5.306, 8.948, 6.188], [1.448, 5.546, 10.564], [8.798, 0.428, 18.776], [5.923, 6.235, 5.546], [10.247, 4.506, 8.856], [1.723, 9.815, 7.249], [6.281, 4.722, 6.117], [6.855, 5.044, 7.607], [4.933, 3.802, 6.189], [8.547, 2.899, 7.525], [9.44, 5.187, 6.452], [0.447, 2.175, 8.119], [0.943, 2.064, 6.549], [4.836, 10.209, 7.146], [4.117, 0.932, 14.764], [9.461, 3.065, 11.727], [4.068, 5.243, 21.012], [9.162, 6.432, 20.417], [0.63, 6.441, 24.58], [0.625, 8.883, 24.642], [9.38, 2.495, 24.219], [2.376, 6.49, 22.622], [4.126, 6.44, 24.579], [2.377, 1.243, 22.638], [2.376, 7.736, 24.211], [4.068, 4.096, 19.343], [0.872, 3.884, 16.855], [9.377, 9.215, 22.829], [5.353, 0.333, 15.749], [5.879, 2.495, 24.219], [4.203, 0.133, 20.997], [5.925, 1.541, 20.42], [1.626, 7.264, 16.637], [2.547, 6.6, 20.562], [5.874, 6.494, 22.621], [2.534, 0.173, 18.94], [0.629, 5.078, 23.104], [2.377, 3.961, 22.822], [7.628, 8.883, 24.644], [0.628, 3.64, 24.638], [9.535, 4.758, 19.192], [9.377, 7.739, 24.212], [2.591, 2.82, 18.836], [9.629, 0.896, 16.228], [7.474, 0.022, 20.902], [7.347, 6.091, 18.85], [7.782, 2.537, 20.418], [0.828, 4.011, 18.776], [4.127, 10.329, 23.12], [2.438, 8.006, 19.076], [9.38, 6.491, 22.625], [3.432, 6.888, 17.396], [7.629, 10.331, 23.122], [5.879, 3.965, 22.825], [7.629, 1.198, 24.597], [2.378, 2.493, 24.22], [0.627, 10.33, 23.12], [9.381, 3.961, 22.82], [7.631, 5.077, 23.101], [0.631, 1.196, 24.596], [4.126, 8.881, 24.64], [9.643, 1.501, 20.541], [4.129, 1.195, 24.595], [8.917, 6.874, 10.947], [5.78, 3.215, 18.894], [0.648, 5.885, 20.897], [2.37, 5.399, 18.841], [5.879, 9.219, 22.832], [7.631, 3.64, 24.634], [5.878, 1.247, 22.638], [5.877, 7.737, 24.211], [0.714, 2.794, 20.696], [7.807, 9.18, 19.372], [9.555, 8.044, 19.174], [4.127, 5.077, 23.103], [2.376, 9.216, 22.829], [7.709, 7.806, 20.908], [9.378, 1.242, 22.639], [7.517, 5.171, 21.023], [7.626, 6.442, 24.575], [7.146, 9.525, 17.094], [2.372, 1.462, 20.487], [4.138, 7.852, 20.921], [5.938, 8.499, 19.316], [4.127, 3.638, 24.636], [7.615, 4.119, 19.037], [4.03, 9.328, 19.492], [5.971, 6.755, 20.42], [6.368, 4.151, 11.547], [5.42, 0.384, 18.58], [4.76, 6.054, 18.771], [3.749, 5.381, 16.173], [0.711, 8.957, 17.901], [1.869, 1.63, 16.789], [7.228, 7.612, 12.039], [0.609, 0.172, 20.968], [5.293, 4.237, 15.222], [1.459, 5.366, 15.161], [1.671, 8.988, 13.875], [2.792, 0.067, 15.08], [4.39, 8.832, 17.285], [7.932, 0.088, 14.998], [4.184, 2.591, 20.772], [8.402, 9.572, 12.601]]}, "structure_after_r2SCAN": {"cell_angstrom": [10.5, 10.5, 30.0], "elements": "O Si O Si O O Si Si O Si O Si O O O O Si O O O O Si Si O O O Si O O O O O Si O O O O Si O O O O Si O O Si Si Si O O O Si O O Si O O O O O O Si Si O O O O O Si Si Si Si O Hf O O Hf O O O Hf Hf O O O Hf O Hf O Hf O O Hf O O O O Hf O O O O O Hf Hf O O Hf Hf O O Hf Hf O Hf O O Hf O O O O O O O O Hf O Hf O Hf O O O O O O Hf O O O Hf Hf Hf Pb O O O Pb Sr Pb O Pb Sr Pb O O Pb O O", "tags": "0011100001111100010101111001100101010111011010111111001101100000000000111122222221121211112122221211111121212222222221211112222111221212111121111111111111111111", "positions_angstrom": [[10.264, 2.8, 5.634], [2.263, 7.018, 7.178], [5.136, 5.776, 13.001], [4.695, 10.055, 16.48], [3.392, 6.907, 11.39], [3.798, 2.827, 8.423], [10.419, 5.594, 7.674], [8.931, 3.667, 6.142], [3.517, 6.931, 6.175], [3.602, 6.25, 12.896], [5.515, 1.924, 10.072], [3.898, 2.261, 9.908], [8.659, 4.268, 12.338], [2.943, 9.334, 12.064], [2.628, 7.058, 8.759], [5.298, 7.05, 7.999], [6.586, 6.3, 8.591], [7.691, 0.434, 10.4], [7.691, 7.498, 8.656], [7.096, 2.902, 16.628], [1.378, 5.684, 6.995], [8.874, 0.235, 11.569], [3.804, 0.017, 11.561], [9.193, 2.653, 10.18], [10.48, 0.06, 11.126], [4.754, 1.205, 6.482], [3.985, 2.627, 6.819], [5.323, 10.03, 11.068], [9.401, 2.2, 17.712], [5.816, 10.239, 8.452], [1.142, 0.468, 6.264], [3.948, 1.162, 12.746], [9.658, 3.0, 8.704], [3.195, 0.832, 10.239], [2.437, 2.69, 6.27], [2.541, 4.922, 12.852], [10.167, 6.987, 8.45], [8.141, 1.707, 16.811], [3.22, 3.391, 10.862], [3.023, 7.124, 14.146], [7.506, 3.908, 5.356], [1.108, 8.123, 10.596], [6.148, 0.388, 9.935], [3.308, 9.922, 7.574], [2.805, 2.488, 14.789], [5.055, 7.336, 6.412], [0.349, 9.445, 10.001], [9.048, 7.497, 9.503], [6.344, 5.818, 10.121], [9.013, 1.641, 12.426], [9.342, 9.07, 9.594], [1.972, 4.227, 11.48], [1.452, 8.335, 6.67], [1.031, 9.946, 8.67], [2.187, 6.926, 10.302], [0.645, 3.368, 11.905], [5.306, 8.948, 6.188], [1.508, 5.456, 10.531], [7.768, 0.556, 17.942], [5.923, 6.235, 5.546], [10.247, 4.506, 8.856], [1.723, 9.815, 7.249], [6.281, 4.722, 6.117], [6.855, 5.044, 7.607], [4.933, 3.802, 6.189], [8.547, 2.899, 7.525], [9.44, 5.187, 6.452], [0.447, 2.175, 8.119], [0.943, 2.064, 6.549], [4.836, 10.209, 7.146], [3.241, 1.043, 14.233], [9.505, 3.061, 11.748], [3.054, 5.333, 20.084], [8.189, 6.557, 19.59], [-0.391, 6.568, 23.698], [-0.396, 9.009, 23.76], [8.359, 2.622, 23.337], [1.355, 6.617, 21.74], [3.105, 6.566, 23.697], [1.356, 1.369, 21.756], [1.355, 7.863, 23.329], [2.968, 4.352, 18.213], [-0.232, 3.955, 16.025], [8.356, 9.342, 21.946], [4.491, 0.48, 15.141], [4.858, 2.621, 23.337], [3.142, 0.289, 20.132], [4.886, 1.605, 19.61], [0.709, 7.337, 15.59], [1.569, 6.722, 19.638], [4.853, 6.621, 21.739], [1.497, 0.33, 18.085], [-0.392, 5.204, 22.221], [1.356, 4.087, 21.94], [6.607, 9.01, 23.762], [-0.393, 3.766, 23.756], [8.44, 5.029, 18.183], [8.356, 7.865, 23.33], [1.489, 2.987, 17.979], [8.66, 1.003, 15.452], [6.552, 0.154, 20.088], [6.059, 6.2, 17.953], [6.633, 2.676, 19.486], [-0.267, 4.166, 17.969], [3.106, 10.456, 22.238], [1.397, 8.131, 18.107], [8.359, 6.617, 21.743], [2.542, 7.018, 16.325], [6.608, 10.457, 22.24], [4.858, 4.092, 21.942], [6.608, 1.324, 23.714], [1.357, 2.619, 23.338], [-0.394, 10.456, 22.238], [8.36, 4.087, 21.938], [6.61, 5.204, 22.219], [-0.39, 1.322, 23.714], [3.104, 9.008, 23.758], [8.604, 1.605, 19.696], [3.108, 1.322, 23.713], [8.88, 6.871, 10.952], [4.703, 3.616, 17.546], [-0.368, 5.952, 20.029], [1.211, 5.553, 17.962], [4.858, 9.346, 21.95], [6.61, 3.766, 23.752], [4.857, 1.373, 21.756], [4.856, 7.864, 23.329], [-0.351, 2.948, 19.858], [6.834, 9.298, 18.561], [8.562, 8.137, 18.311], [3.106, 5.203, 22.221], [1.355, 9.342, 21.947], [6.715, 7.909, 20.052], [8.357, 1.368, 21.757], [6.548, 5.301, 20.13], [6.605, 6.569, 23.692], [6.227, 9.536, 16.36], [1.371, 1.642, 19.596], [3.04, 8.047, 20.116], [4.92, 8.726, 18.571], [3.106, 3.765, 23.754], [6.558, 4.291, 18.182], [2.95, 9.433, 18.638], [4.92, 6.923, 19.572], [6.39, 4.164, 11.669], [4.495, 0.538, 17.808], [3.506, 6.5, 18.038], [2.898, 5.034, 16.026], [-0.315, 8.994, 16.982], [0.777, 1.695, 16.019], [7.011, 7.6, 11.852], [-0.429, 0.315, 20.076], [4.558, 3.826, 15.215], [0.444, 5.235, 14.365], [1.263, 8.803, 13.392], [1.918, 0.132, 14.389], [3.44, 8.989, 16.492], [6.996, 0.21, 14.275], [3.269, 2.759, 19.654], [8.388, 9.565, 12.56]]}, "run_times": ["melt and quench of 2 cells with the learned potential PET-MAD, 64 runs (160 atoms): 2,044 to 4,398 s each on 4 vCPUs (AMD EPYC, Intel Xeon).", "r²SCAN relaxation, 128 runs (160 atoms): 132 to 1,260 s each on 16 vCPUs (AMD EPYC, Intel Xeon).", "HSE06 single point, 4 runs (160 atoms): 402 to 963 s each on 16 vCPUs (AMD EPYC, Intel Xeon)."]}